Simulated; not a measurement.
{"formula": "K3GeSe3", "space_group": "C2/m", "property": "lattice thermal conductivity", "of": {"temperature_K": 600}, "method": {"name": "the phonons' Boltzmann equation with three-phonon, four-phonon and isotope scattering, and wave-like tunnelling between branches, on forces from r²SCAN+rVV10", "program": "The DFT code, phono3py 4.13 and FourPhonon 1.3, with our own scripts for the force constants", "known_error": "In our tests near 300 K, some in PBEsol, crystals that were too anharmonic for this method or had imaginary modes came out at 0.3 to 4 times the measured value."}, "notes": ["The crystal is taken as perfectly ordered, and any mixing of its elements on one kind of site, as in a solid solution, would usually lower the conductivity, and greatly if their masses differ widely.", "An element's sites are numbered in the order in which the structure lists them.", "Wavevectors q are in the reciprocal axes of the conventional cell. After ≡ comes the shortest equivalent one.", "The remaining notes are on the crystal's structure and ground state.", "The gap in r²SCAN+rVV10 is typically 20 to 30% too narrow, by our tests."], "caution": "Some of these results are doubtful; see the notes after them.", "structure": {"cell": {"a": 9.008, "b": 12.758, "c": 8.384, "beta": 116.49}, "sites": [["K", "4e", 0.25, 0.25, 0], ["K", "4h", 0, 0.1617, 0.5], ["K", "4i", 0.2887, 0, 0.3189], ["Ge", "4i", 0.3835, 0, 0.8483], ["Se", "4i", 0.1286, 0, 0.8673], ["Se", "8j", 0.0986, 0.3484, 0.3032]], "relaxed_in": "r²SCAN+rVV10", "starting_structure": "a calculated one from the Materials Project"}, "values": {"conductivity_W_per_m_K": null}, "ground_state": {"method": "r²SCAN+rVV10", "program": "dft", "energy_above_hull_meV_per_atom": 0, "magnetic_order": "none"}, "notes_on_the_results": {"notes": ["The conductivity isn't settled, since in displacements as large as thermal motion's at 600 K the cubic forces are 34.4% of the harmonic ones, and we trust force constants of the lattice at rest only up to 30%. The fitted force constants give no imaginary phonon.", "Its phonons' widths are on average 12.5% of their frequencies, where we trust this perturbation theory only up to 8%. Without four-phonon scattering, whose calculated rates are unsure once they are so high, the mean width would be 7.8%. The solution itself came to 0.37 W/(m K), as a mean over directions. That and the figures below may be far off, and count as no values. In our tests, crystals that were too anharmonic mostly came out at 0.4 to 0.9 times their measured conductivities, but CuI at 4 times. The force constants were fitted to the forces in 100 randomly displaced supercells, with Born charges found by perturbation theory with r²SCAN.", "By direction, the solution came to 0.38 W/(m K) along a, 0.33 along b and 0.35 along c, and its principal values are 0.32, 0.33 and 0.47. The lowest lies 25° from c.", "The heat capacity is 1.33 MJ/(m³ K). In displacements as large as classical thermal motion's, the cubic forces are 34% of the harmonic ones. The strongest bonds set that figure, which says little of a loosely held atom. Over all the modes, most of which carry little heat, the phonons' widths are on average 12.5% of their frequencies, and would be 7.8% without four-phonon scattering. Four-phonon collisions make 21% of the scattering of those that carry the heat.", "Half of the heat is carried by phonons below 28 cm⁻¹, and nine tenths below 115, in a spectrum that reaches 299 and whose widest gap runs from 227 to 267. Half is carried by free paths of over 3.4 nm, in modes that hold 0.89% of the heat capacity. Half is carried by phonons that are faster than 1.7 km/s, and half by those that live longer than 1.7 ps. These medians follow whichever modes still carry the heat, so more scattering can raise them.", "By frequency, in steps of 20 cm⁻¹ from zero, the shares of the heat are 30, 36, 11, 5, 5, 3, 2 and 2%, with 5% above 160. By branch, counted from the lowest at each wavevector, the first 6 carry 23, 26, 23, 4, 1 and 1%, and the other 36 together 22%.", "These are the 8 modes with the largest shares of the heat on this mesh of 630 wavevectors, each with its number of equivalent wavevectors, its frequency, speed and lifetime, and their joint share: branch 3 at q = (0, 0, 1/9), ×2, 17 cm⁻¹, 3.5 km/s, 8.8 ps, 3.0%; branch 3 at q = (0, 1/5, 0), ×2, 16 cm⁻¹, 2.9 km/s, 8.2 ps, 2.2%; branch 3 at q = (1/7, 1/5, 0), ×4, 26 cm⁻¹, 3.5 km/s, 2.7 ps, 1.8%; branch 3 at q = (1/7, 0, 0), ×2, 24 cm⁻¹, 3.9 km/s, 3.4 ps, 1.6%; branch 2 at q = (1/7, 0, 0), ×2, 12 cm⁻¹, 2.0 km/s, 13 ps, 1.6%; branch 3 at q = (1/7, 0, −1/9), ×2, 19 cm⁻¹, 3.3 km/s, 4.7 ps, 1.6%; branch 1 at q = (0, 0, 1/9), ×2, 10 cm⁻¹, 2.1 km/s, 13 ps, 1.6%; branch 2 at q = (1/7, 1/5, −1/9), ×4, 17 cm⁻¹, 2.3 km/s, 5.5 ps, 1.6%. The modes nearest Γ also stand for the longer waves that the mesh misses, so their shares, and those of the lowest frequencies, depend on the mesh. The four-phonon rates are sampled at random, so the lifetime and share of a mode that is scattered mostly that way can be far off.", "It would be 15% higher without four-phonon scattering, the same with one isotope of each element, and 1% lower by relaxation times, which treat every collision as resisting the flow. Tunnelling between modes gives 52% of it, or 0.19 W/(m K), which is left out of the shares of the heat above. Our own correction for the longest sound waves, which phono3py's mesh samples poorly, gives 6% of the conductivity. In grains of 100 nm, whose walls scatter every phonon, it is 0.36 W/(m K), or 97% as much. That includes 0.19 W/(m K) of tunnelling, which was calculated again with the walls' scattering added to the modes' widths. Of the heat in those grains, tunnelling aside, half is carried below 31 cm⁻¹ and nine tenths below 119, and the lowest three branches carry 70%. With tunnelling, the conductivity within such a grain is 0.37 W/(m K) along a, 0.32 along b and 0.34 along c. Tunnelling isn't calculated again for the mean values without four-phonon scattering and with one isotope of each element, but is held at 0.19 W/(m K).", "By the fitted force constants, the lowest optical mode at Γ is 50 cm⁻¹, with 85% of its kinetic energy on Se (85% on Se2) and 10% on K; and the lowest mode of the waves that double the cell, at q = (1, 0, 1/2) ≡ (0, 1, 1/2), is 5 cm⁻¹, with 50% of its kinetic energy on Se (47% on Se2) and 49% on K (25% on K3 and 24% on K1). Under 40 cm⁻¹ the fit can be off by tens of cm⁻¹, and can hide a weak instability. A mode can be low because its atoms are heavy, so these shares needn't show which atom is held most loosely.", "At 600 K its phonons are strongly damped. Heat then also shifts their frequencies, which is left out, and can change the value by a third or more.", "In its harmonic spectrum, by frozen waves, a mode at Γ or on the zone's boundary is too soft, beside the calculation's noise, to be sure of its frequency or that it's real.", "The remaining notes are on the crystal's structure and ground state.", "Learned potentials relaxed some other structures of this formula and put them higher, and DFT didn't calculate them, so one may still be lower."]}, "run_times": {"this_property": ["Drawing of randomly displaced supercells: 2 s on 4 vCPUs (AMD EPYC).", "r²SCAN+rVV10 single point, 104 runs: from 9 s (42 atoms, 4 k-points) to 36 s (70 atoms, 6 k-points) on 16 vCPUs (AMD EPYC), summing to 33 min.", "r²SCAN DFPT permittivity and Born charges with their ground state (14 atoms, 36 k-points, further k-points of its own for the field's response): 30 s on 16 vCPUs (AMD EPYC).", "phono3py and FourPhonon, phonon Boltzmann transport with three-phonon scattering and randomly sampled four-phonon processes, after a fit of force constants to given forces (14 atoms, 630 three-phonon q-points): 8.4 min on 16 vCPUs (AMD EPYC).", "Together these used 11 vCPU-hours."]}}